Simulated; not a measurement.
{"formula": "K3Cr2P3S12", "space_group": "P2_1/c", "property": "relaxed structure and ground state", "method": {"name": "B3LYP", "program": "dft", "in_general": "The crystal is relaxed with density functional theory in a plane-wave PAW code, using B3LYP, a hybrid functional that was fitted to molecules, with a fifth of exact exchange, with spin. DFT starts from a learned potential's guess (PET-MAD or PET-OMat) where that lies near the starting structure, and from the starting structure too where the guess goes far. A few collinear magnetic orders are tried wherever a moment survives, and the relaxation keeps the starting symmetry unless such an order lowers it. All this is at 0 K, for perfectly ordered crystals, without zero-point energy, spin–orbit coupling, a Hubbard U or long-range dispersion forces. Here r²SCAN relaxes each crystal first and searches its magnetic orders. B3LYP then relaxes it again on a coarser k-mesh, and its energy is corrected to the usual mesh by the change that r²SCAN shows between the two. In HSE06, where we tested it, that leaves an error of about 2 meV per atom in an insulator, and up to 20 in a metal. Where both functionals give a crystal no moments and a gap of over 0.15 eV, and r²SCAN shows that the coarser mesh displaces its structure, that is corrected in the same way."}, "structure": {"cell": {"a": 10.236, "b": 13.065, "c": 19.833, "beta": 113.21}, "sites": [["K", "4e", 0.2406, 0.1017, 0.2254], ["K", "4e", 0.2618, 0.0646, 0.5395], ["K", "4e", 0.2895, 0.0835, 0.8538], ["Cr", "4e", 0.2344, 0.7462, 0.8013], ["Cr", "4e", 0.2303, 0.7321, 0.6137], ["P", "4e", 0.0213, 0.1777, 0.3456], ["P", "4e", 0.2364, 0.7359, 0.4582], ["P", "4e", 0.4842, 0.6572, 0.7603], ["S", "4e", 0.0736, 0.675, 0.6783], ["S", "4e", 0.0635, 0.6243, 0.0828], ["S", "4e", 0.07, 0.6103, 0.2565], ["S", "4e", 0.1161, 0.671, 0.8731], ["S", "4e", 0.1193, 0.6438, 0.497], ["S", "4e", 0.2332, 0.1783, 0.3863], ["S", "4e", 0.3038, 0.1596, 0.699], ["S", "4e", 0.3596, 0.6589, 0.4137], ["S", "4e", 0.3923, 0.5861, 0.6593], ["S", "4e", 0.3606, 0.6843, 0.0511], ["S", "4e", 0.3881, 0.6966, 0.2362], ["S", "4e", 0.4001, 0.6003, 0.8315]], "relaxed_in": "B3LYP", "starting_structure": "a measured one from the Crystallography Open Database", "before_relaxation": {"space_group": "P2_1/c", "cell": {"a": 9.733, "b": 12.061, "c": 19.311, "beta": 112.65}, "sites": [["K", "4e", 0.2, 0.1284, 0.203], ["K", "4e", 0.279, 0.0841, 0.551], ["K", "4e", 0.29, 0.1001, 0.886], ["Cr", "4e", 0.218, 0.7272, 0.781], ["Cr", "4e", 0.2227, 0.7207, 0.6046], ["P", "4e", 0.027, 0.1618, 0.354], ["P", "4e", 0.244, 0.7408, 0.462], ["P", "4e", 0.487, 0.6349, 0.746], ["S", "4e", 0.064, 0.6675, 0.665], ["S", "4e", 0.071, 0.628, 0.067], ["S", "4e", 0.091, 0.607, 0.253], ["S", "4e", 0.103, 0.668, 0.876], ["S", "4e", 0.115, 0.609, 0.474], ["S", "4e", 0.247, 0.1703, 0.387], ["S", "4e", 0.286, 0.123, 0.722], ["S", "4e", 0.358, 0.684, 0.399], ["S", "4e", 0.381, 0.56, 0.64], ["S", "4e", 0.383, 0.679, 0.062], ["S", "4e", 0.395, 0.703, 0.233], ["S", "4e", 0.411, 0.582, 0.832]]}}, "values": {"volume_Å3_per_atom": 30.47, "density_g_per_cm3": 1.9, "formation_energy_eV_per_atom": -0.896, "band_gap_eV": 3.32, "least_direct_gap_eV": 3.32, "magnetic_order": "antiferromagnetic", "net_spin_moment_μB_per_formula_unit": 0.0, "largest_atomic_spin_moment_μB": 2.81}, "measured": ["The calculation began from the structure of COD 1525826 (Coste et al., Journal of Solid State Chemistry 162, 195, 2001)."], "notes_on_the_results": {"notes": ["Relaxed K₃Cr₂P₃S₁₂: space group P2_1/c, 80 atoms in the primitive cell, 30.47 Å³ per atom, 1.90 g/cm³", "Neighbours: K1 has 7 S at 3.27 to 3.95 Å [2 more S at 4.51 to 4.53 Å]. K2 has 6 S at 3.26 to 3.51 Å. K3 has 6 S at 3.27 to 3.71 Å. Cr1 and Cr2 have 6 S at 2.41 to 2.53 Å [CrS₆ octahedron, angles 80 to 101°]. P1, P2 and P3 have 4 S at 1.99 to 2.12 Å. S1 has 1 P at 2.12 Å, 2 Cr at 2.52 and 2.53 Å and 2 K at 3.71 and 3.95 Å. S2, S3, S9 and S12 have 1 P at 2.05 to 2.07 Å, 1 Cr at 2.44 to 2.46 Å (P–S–Cr 89 to 91°) and 2 K at 3.34 to 3.51 Å. S4 and S5 have 1 P at 2.05 Å and 1 Cr at 2.41 to 2.43 Å (P–S–Cr 87 to 88°). S6 and S7 have 1 P at 1.99 to 2.00 Å and 3 K at 3.26 to 3.37 Å. S8 and S10 have 1 P at 2.06 Å, 1 Cr at 2.41 to 2.43 Å (P–S–Cr 87 to 88°) and 1 K at 3.36 to 3.39 Å. S11 has 1 P at 2.12 Å, 2 Cr at 2.51 Å and 1 K at 3.78 Å. The shortest Cr–Cr distance is 3.71 Å and K–P 3.94 Å.", "DFT ends in this structure both from the starting structure and from a learned potential's guess. Those two relaxations were in r²SCAN, from whose result B3LYP went on.", "Formation energy: −0.896 eV per atom, from bcc K (space group Im-3m), antiferromagnetic bcc Cr (space group Im-3m), black P (space group Cmce; measured enthalpies usually start from red P or else from white P, which lies higher) and orthorhombic S₈ (space group Fddd).", "Magnetism: antiferromagnetic, with no net moment. Spins are parallel out to 3.71 Å, and opposed in all of the Cr1–Cr2 pairs at 6.22 Å and in none of the Cr1–Cr1 pairs at 7.88 Å. The spins form (1 1 −1) layers 1.5 to 2.7 Å apart, two up and two down. The moments within atomic spheres, whose radii are about 0.4 of each atom's shortest bond and so grow with it, are Cr1 ±2.81, Cr2 ±2.81, S1 ±0.04, S11 ±0.04 μB. r²SCAN searched the magnetic orders from 34 collinear starts, and its best with opposed spins was then relaxed in B3LYP, as were parallel spins. In B3LYP it lies 1.5 meV per Cr below them. In r²SCAN itself, the best order with opposed spins lies 2.9 meV per Cr below parallel spins.", "r²SCAN had relaxed the crystal to 27.28 Å³ per atom.", "Band gap (B3LYP): 3.32 eV, direct, at Γ. On this structure r²SCAN's gap is 2.12 eV, and direct."]}, "run_times": {"this_calculation": ["The learned potential PET-OMat, first guess at the structure, which DFT may not use (80 atoms): 22 s on 4 vCPUs (AMD EPYC).", "r²SCAN single point, 43 runs (80 atoms): from 15 s (4 k-points, light settings) to 2.4 min (24 k-points, spin-polarised) on 16 vCPUs, summing to 32 min.", "r²SCAN relaxation, 2 runs (80 atoms, spin-polarised): 2.2 min (4 k-points, 6 steps) and 2.8 min (6 k-points, 7 steps) on 16 vCPUs (Intel Xeon).", "B3LYP single point, 3 runs (80 atoms, 2 k-points, spin-polarised): 77 to 95 s each on 32 vCPUs (AMD EPYC), summing to 4.4 min.", "PBEsol+U single point, 2 runs (80 atoms, 2 k-points, spin-polarised): 20 to 22 s each on 16 vCPUs.", "B3LYP single point, 2 runs (80 atoms, 2 k-points, spin-polarised): 12 to 29 min each on 32 vCPUs.", "B3LYP relaxation, 2 runs (80 atoms, 2 k-points, spin-polarised, 7 steps): 4.3 to 8.5 min each on 32 vCPUs.", "r²SCAN single point with band energies, 2 runs (80 atoms, 16 k-points, spin-polarised): 2.2 min (bands at 5 k-points) and 3.1 min (bands at 21 k-points) on 16 vCPUs (AMD EPYC).", "Together these used 42 vCPU-hours."]}}